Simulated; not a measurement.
{"formula": "YHf2Pd9", "space_group": "P4/mmm", "property": "optical response and colour of a metal", "method": {"name": "r²SCAN", "program": "dft", "known_error": "In our tests on 21 metals, its reflectance near 633 nm missed the measured one by 4 percentage points in the median, but by 19 to 28 in copper, TiN and AuAl₂, and in an earlier test by 38 in VN."}, "notes": ["The spectrum is that of independent particles, without local fields or spin–orbit coupling. The free electrons' damping isn't calculated, but taken as 0.1 eV. The transitions between bands are smeared by 0.1 eV, and their lifetimes, which would smooth peaks and dips, are left out.", "A reflectance is a flat surface's at normal incidence, and the colour is that of its mirror reflection in daylight. They and ε are means over polarisations. The film is free-standing and has that mean ε, and the sunlight is AM1.5G. The sphere is far smaller than the wavelength, and a value for a range is a mean over photon energy.", "The lowest plasmon is taken as the first energy at which ε₁ rises through zero with an ε₂ under 2, or under 5 if that zero is sharp. The strongest peak of energy loss can lie far higher. Over 8 eV ε₁ often grazes zero, so the plasmon can be many eV wide, and another zero could have counted. Its energy hasn't been tested against measurement."], "values": {"unscreened_plasma_energy_of_free_electrons_eV": 3.5, "least_unscreened_plasma_energy_over_polarisations_eV": 3.39, "polarisation_of_plasmon_and_onset": "none, as they are those of the mean ε", "lowest_plasmon_eV": 9.74, "interband_onset_eV": null, "reflectance_percent": {"450 nm": 63, "550 nm": 60, "633 nm": 56, "650 nm": 55}, "permittivity_at_633_nm": {"ε1": 33, "ε2": 28}, "interband_ε2": {"0.5 eV": 5.6, "0.75 eV": 5.8, "1 eV": 2.3, "1.25 eV": 4.6, "1.5 eV": 9.1, "2 eV": 30, "3 eV": 24, "5 eV": 9.1}, "colour_CIELAB": {"L*": 82, "a*": -1, "b*": -3, "C*": 3}, "sunlight_absorbed_by_an_opaque_piece_percent": 48, "daylight_through_a_10_nm_film_percent": 10, "width_of_hyperbolic_range_eV": 0.0, "absorption_of_a_small_sphere_in_water_um2_per_um3": {"400 to 700 nm": 6.6, "700 to 1350 nm": 1.3}, "mean_interband_ε2_from_800_to_2500_nm": 5.0}, "structure": {"cell": {"a": 4.012, "c": 12.077}, "sites": [["Y", "1a", 0, 0, 0], ["Hf", "2g", 0, 0, 0.3344], ["Pd", "1c", 0.5, 0.5, 0], ["Pd", "2e", 0, 0.5, 0.5], ["Pd", "2h", 0.5, 0.5, 0.338], ["Pd", "4i", 0, 0.5, 0.1761]], "relaxed_in": "r²SCAN", "starting_structure": "a calculated one from the Alexandria database"}, "ground_state": {"method": "r²SCAN", "program": "dft", "energy_above_hull_meV_per_atom": 0, "magnetic_order": "none"}, "notes_on_the_results": {"notes": ["The free electrons' plasma energy is 3.50 eV (3.6 across c and 3.4 along c). The mean ε₁ first rises through zero at 0.72 eV, but with an ε₂ of 9.4 that is too damped to count as a plasmon. The lowest zero that is sharp, or has little loss, is the plasmon at 9.74 eV.", "Up to 8 eV, the mean ε₂ of the transitions between bands has a local peak of 41 at 2.4 eV. It is already over 1 at 0.3 eV, the lowest energy that is looked at, so no onset is given. A clear window, in which it stays under 1 just above the plasmon, is looked for only where the plasmon lies under 5 eV.", "Between 0.5 and 5 eV, a small sphere of it in water absorbs with its most prominent peak at 0.70 eV, where its cross-section for each volume is 7.3 μm² per μm³ and ε is −2.5 + 9.3i for the polarisation that absorbs most. By 5 eV that cross-section has risen further, to 58. The sphere's plasmon needs ε₁ near −3.5 and a small ε₂.", "From 3.71 eV to 3.86 eV, ε₁ is negative for one polarisation and positive for another, and that is the widest of several such stretches. But to count as hyperbolic it has to be larger in size than ε₂ in both, and no such range is 0.05 eV wide. Within that stretch it comes nearest at 3.83 eV, where ε is −0.47 + 15i across c and 0.59 + 16i along c."]}, "run_times": {"this_property": ["r²SCAN single point with independent-particle optics (12 atoms, 324 k-points, 162-point k-mesh for the optics, 232 bands, k·p interpolation between the k-points): 3.7 min on 4 vCPUs (AMD EPYC)."]}}